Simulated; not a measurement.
{"formula": "Y3Ag4AlS8", "space_group": "C2/m", "property": "band gap", "method": {"name": "HSE06, without phonons or spin–orbit coupling, but for the values that name the coupling", "program": "dft", "known_error": "In our tests on 80 compounds of Cu or Ag, HSE06 missed the measured gap by 0.35 eV on average, and was usually too narrow."}, "notes": ["Whether the gap is direct is left open, since the calculated cell is nearly 4 copies of a smaller one, whose bands it folds together."], "caution": "The crystal's structure or ground state is in some doubt; see the notes after the results.", "values": {"band_gap_eV": 1.61, "gap_type": null, "least_direct_gap_eV": null, "band_gap_with_spin_orbit_eV": 1.6}, "structure": {"cell": {"a": 13.589, "b": 7.787, "c": 8, "beta": 128.98}, "sites": [["Ag", "2a", 0, 0, 0], ["Ag", "2b", 0, 0.5, 0], ["Ag", "4e", 0.25, 0.25, 0], ["Y", "2c", 0, 0, 0.5], ["Y", "4f", 0.25, 0.25, 0.5], ["Al", "2d", 0, 0.5, 0.5], ["S", "4i", 0.2371, 0, 0.2475], ["S", "4i", 0.2531, 0, 0.7388], ["S", "8j", 0.0051, 0.2806, 0.7173]], "relaxed_in": "r²SCAN+rVV10", "starting_structure": "a calculated one from the Alexandria database"}, "ground_state": {"method": "r²SCAN+rVV10", "program": "dft", "energy_above_hull_meV_per_atom": 89, "band_gap_eV": 1.02, "magnetic_order": "none"}, "notes_on_the_results": {"notes": ["The gap with spin–orbit coupling is HSE06's, less the 0.01 eV that the coupling takes from the gap in r²SCAN on this structure.", "The remaining notes are on the crystal's structure and ground state.", "The crystal's relaxation moved far from the starting structure."]}, "run_times": {"this_property": ["HSE06 single point with band energies (16 atoms, 48 k-points, bands at 6 k-points): 32 s on 16 vCPUs (AMD EPYC).", "r²SCAN single point (16 atoms, 3×3×3 k-mesh): 9 s on 4 vCPUs (AMD EPYC).", "r²SCAN single point (16 atoms, 5×5×5 k-mesh): 11 s on 16 vCPUs (Intel Xeon).", "r²SCAN single point with band energies (16 atoms, 3×3×3 k-mesh, bands at 69 k-points): 9 s on 16 vCPUs (AMD EPYC).", "r²SCAN single point with band energies, 3 runs (16 atoms, 3×3×3 k-mesh): from 9 s (bands at 6 k-points) to 16 s (bands at 30 k-points) on 4 vCPUs (AMD EPYC), summing to 37 s.", "r²SCAN+SOC single point with band energies (16 atoms, 3×3×3 k-mesh, with a search for the band edges over many further k-points): 14 s on 16 vCPUs (AMD EPYC).", "Together these used 21 vCPU-minutes.", "Of these, the runs added for a study of the band edges with spin–orbit coupling (methods run: r²SCAN, r²SCAN+SOC) used 12 vCPU-minutes.", "A calculation may also rest on runs that weren't added for it."]}}